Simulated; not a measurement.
{"material": "amorphous SiO₂/largely crystalline HfO₂ with an oxide layer of 75% Ba and 25% Tb", "family": "dipole layers between amorphous silica and largely crystalline hafnia", "design": {"dopant": "Tb", "codopant": "Ba", "share": 75}, "added_cations_1e14_per_cm2": {"Ba": 5.44, "Tb": 1.81}, "method": "Learned potentials made this structure. NEP89 quenched the two films, and PET-MAD relaxed them, and then, with every mass set to 25 u, melted the middle of the stack at 5000 K, held it at 3200 K for 4.5 ps, cooled it to 1400 K in 9 ps and then to 100 K, and relaxed it. r²SCAN in our DFT code at 500 eV (PAW, Γ point, dipole correction) then relaxed it for up to 12 steps, towards 0.12 eV/Å. Atoms tagged 0 stayed where the potentials put them, and those tagged 2 moved as one body. The undoped stacks' and crystalline oxides' values were calculated beforehand in our DFT code, with the same PAW files. A threshold shift is the vacuum step of a blank, which is the same stack with a layer of HfO₂, less this stack's. The learned potential is poor for open 4f shells, so it melted Y in place of Tb, and only the DFT relaxation tells the two apart. There Tb is trivalent, with its 4f electrons held in the core, so their levels are left out of the gap.", "check_against_measurements": "This method missed its check: for six elements, differences between mean shifts were 0.32 V off, where 0.25 was allowed and predicting no change gives 0.44. That supports a large change's direction, and not its size. The other quantities are unchecked. No measured shift was compared for Ba. No measured shift was compared for Tb.", "limits": "There is no silicon channel, gate metal or fixed charge, and the layer was put at the interface by hand. The potentials have no explicit long-range electrostatics. PET-MAD's energies favour large dipoles more than r²SCAN's do, so it probably exaggerates differences between layers. The slab's free faces can set its gap. The melt's height is fixed by an assumed volume for each oxide, which the added thickness mostly repeats.", "note": "This is one small glass. Its step scatters from glass to glass by 0.6 to 1.2 V, depending on the layer, so only the mean of many is a prediction. A state's shares are as our DFT code divides it among the atoms, and another division would give other shares.", "caution": "Some of these results are doubtful; see the notes after them.", "zero_of_the_shifts": "The blank only adds HfO₂ to HfO₂, which should shift nothing, yet its vacuum step lies 0.26 ± 0.05 V from that of the stack with no layer, for an unknown cause. So the zero of these shifts is unsure by about that much, and those from the blank were mostly more negative than the measured ones.", "threshold_shift_of_all_cells_V": {"mean": -1.059, "standard_error": 0.084, "cells": 127, "mean_from_the_stack_with_no_layer": -0.798}, "r2SCAN": {"vacuum_step_hafnia_less_silica_eV": -0.391, "slab_gap_eV": 4.355, "highest_filled_state_shares": {"Si": 0.03, "O": 0.95, "Hf": 0.0, "Tb": 0.0, "Ba": 0.01}, "lowest_empty_state_shares": {"Si": 0.18, "O": 0.65, "Hf": 0.02, "Tb": 0.01, "Ba": 0.15}, "threshold_shift_V": -1.691, "largest_force_left_eV_per_angstrom": 0.043, "dopants": {"Ba": {"effective_coordination_number": 5.42, "oxygen_bond_angstrom": 2.729, "share_of_its_oxygens_on_Si": 0.76, "share_of_its_oxygens_on_Hf": 0.38}, "Tb": {"effective_coordination_number": 5.61, "oxygen_bond_angstrom": 2.284, "share_of_its_oxygens_on_Si": 0.55, "share_of_its_oxygens_on_Hf": 0.64}}, "Si_O_Si_bridges": 40, "oxygens_on_one_Si": 16, "O_O_bonds": 0}, "structure_from_the_learned_potentials": {"cell_angstrom": [10.5, 10.5, 30.0], "elements": "Si Si Si O O Si O Si O O O O O Si O Si O Si O O O Si O O Si O O O O O Si Si Si O Si Si O Si O O O O Si O Si O O O O O Si Si O O O Si Si O O O Si O O Si O O O O O O O O Hf O O O Hf O O O O O O O O O O O Hf Hf O O O O Hf O Hf Hf Hf Hf Hf O O O O Hf O Hf O Hf Hf O O O O Hf O O Hf O Hf Hf Hf O O Hf Hf O Hf Hf O O O O Hf O O O O O O O O O O Tb O O Ba Ba O O O O Ba O O Ba Ba Tb Ba", "tags": "10000010011110101010001000001111110011000001101000111111111011110110100012221221221222211111122111212121121212221121112221122111221221211122122111111111111111111", "positions_angstrom": [[4.281, 7.819, 11.593], [4.351, 6.326, 9.04], [2.448, 8.462, 8.191], [2.838, 4.144, 6.351], [7.627, 9.33, 5.493], [5.653, 1.527, 7.94], [5.146, 0.78, 9.315], [7.677, 0.293, 6.187], [6.146, 0.677, 6.621], [0.544, 6.447, 15.32], [9.278, 9.375, 14.241], [3.841, 6.566, 10.556], [3.269, 7.616, 12.807], [7.079, 5.138, 6.293], [8.023, 9.923, 11.905], [1.261, 4.443, 6.601], [8.332, 5.651, 15.489], [0.442, 7.311, 6.541], [3.978, 2.946, 11.821], [1.574, 8.473, 6.807], [0.241, 3.421, 5.799], [9.214, 2.897, 6.116], [7.033, 4.244, 11.185], [8.537, 1.519, 5.457], [8.112, 7.9, 6.123], [5.745, 7.101, 8.881], [7.882, 7.853, 7.744], [10.353, 6.924, 7.992], [9.6, 4.335, 10.497], [0.057, 0.097, 11.962], [0.111, 7.566, 9.494], [9.337, 10.172, 10.968], [8.271, 5.204, 11.08], [0.639, 6.241, 10.321], [7.291, 6.694, 8.733], [4.309, 4.074, 7.029], [1.71, 9.042, 16.358], [7.842, 9.734, 13.59], [3.362, 9.729, 8.539], [4.557, 2.524, 7.342], [8.149, 4.062, 5.732], [8.451, 0.153, 7.605], [8.473, 1.536, 8.474], [9.676, 8.695, 10.278], [3.813, 10.493, 9.87], [7.405, 5.312, 7.885], [1.446, 8.482, 9.446], [3.285, 7.091, 8.105], [7.002, 2.208, 8.543], [9.685, 7.836, 5.689], [2.54, 2.457, 11.329], [6.833, 6.862, 13.052], [8.204, 6.477, 10.008], [9.367, 7.701, 16.912], [8.251, 6.194, 12.453], [0.266, 1.311, 13.194], [3.002, 9.612, 17.142], [8.95, 0.936, 9.947], [1.723, 3.698, 10.56], [4.376, 4.826, 8.464], [9.658, 6.167, 16.197], [5.836, 7.387, 11.84], [9.467, 2.224, 13.326], [0.591, 4.62, 9.842], [0.984, 4.418, 8.22], [2.754, 1.092, 10.401], [4.221, 9.348, 10.959], [9.368, 2.627, 7.714], [7.067, 0.528, 14.084], [7.318, 6.586, 5.559], [1.026, 5.926, 5.963], [5.529, 4.662, 6.104], [1.349, 9.839, 20.42], [3.876, 6.369, 22.721], [6.363, 1.123, 24.48], [3.876, 9.869, 22.723], [6.661, 2.882, 20.348], [6.406, 6.37, 22.523], [1.158, 6.365, 22.544], [2.558, 4.57, 20.512], [6.362, 4.621, 24.477], [3.564, 1.116, 24.541], [10.112, 4.896, 17.19], [8.803, 8.117, 24.543], [1.118, 4.616, 24.5], [6.363, 8.126, 24.473], [9.133, 2.862, 22.729], [7.791, 1.128, 20.505], [6.762, 9.859, 20.383], [9.314, 8.085, 19.114], [5.364, 8.08, 20.924], [0.044, 4.684, 20.801], [5.312, 2.838, 18.794], [6.405, 9.876, 22.519], [2.415, 6.367, 24.124], [0.162, 2.798, 18.924], [1.513, 6.408, 20.491], [9.332, 4.517, 19.129], [10.25, 1.114, 23.023], [1.474, 2.81, 20.425], [7.656, 9.868, 24.108], [0.008, 8.155, 20.879], [1.16, 9.868, 22.543], [2.605, 8.173, 20.781], [0.103, 9.848, 18.782], [2.415, 2.865, 24.123], [7.83, 4.556, 20.653], [10.248, 4.614, 23.026], [7.829, 8.082, 20.581], [7.656, 6.367, 24.11], [2.415, 9.867, 24.124], [9.132, 9.865, 22.727], [0.024, 1.055, 20.836], [5.269, 1.174, 20.843], [6.408, 2.866, 22.521], [3.966, 4.562, 18.968], [0.481, 6.744, 18.812], [5.3, 9.864, 18.989], [7.656, 2.864, 24.11], [3.563, 8.117, 24.54], [4.994, 4.619, 23.004], [4.147, 8.095, 19.357], [6.759, 6.288, 20.406], [1.16, 2.861, 22.541], [3.878, 2.868, 22.725], [9.272, 1.104, 19.016], [4.085, 1.138, 19.124], [9.493, 1.219, 16.977], [4.993, 8.12, 23.002], [4.995, 1.119, 23.003], [5.468, 6.419, 18.829], [1.119, 8.118, 24.501], [8.802, 4.614, 24.541], [8.251, 6.28, 18.869], [10.249, 8.117, 23.026], [8.109, 2.93, 18.745], [2.742, 9.661, 18.803], [0.762, 0.699, 14.613], [1.119, 1.118, 24.501], [8.805, 1.113, 24.542], [2.981, 6.454, 19.028], [9.133, 6.366, 22.731], [3.562, 4.618, 24.539], [5.275, 4.614, 20.783], [1.592, 2.109, 12.596], [10.175, 9.869, 16.153], [2.823, 2.788, 18.791], [5.991, 5.902, 14.02], [8.137, 2.816, 15.393], [0.668, 7.942, 13.105], [3.242, 4.875, 17.014], [3.949, 8.253, 17.131], [8.113, 9.791, 18.75], [2.581, 1.035, 20.541], [1.524, 2.689, 16.579], [7.079, 8.277, 13.85], [3.51, 0.634, 17.0], [6.543, 1.897, 11.694], [6.493, 7.153, 16.413], [2.004, 6.681, 17.045], [3.862, 5.043, 13.2]]}, "structure_after_r2SCAN": {"cell_angstrom": [10.5, 10.5, 30.0], "elements": "Si Si Si O O Si O Si O O O O O Si O Si O Si O O O Si O O Si O O O O O Si Si Si O Si Si O Si O O O O Si O Si O O O O O Si Si O O O Si Si O O O Si O O Si O O O O O O O O Hf O O O Hf O O O O O O O O O O O Hf Hf O O O O Hf O Hf Hf Hf Hf Hf O O O O Hf O Hf O Hf Hf O O O O Hf O O Hf O Hf Hf Hf O O Hf Hf O Hf Hf O O O O Hf O O O O O O O O O O Tb O O Ba Ba O O O O Ba O O Ba Ba Tb Ba", "tags": "10000010011110101010001000001111110011000001101000111111111011110110100012221221221222211111122111212121121212221121112221122111221221211122122111111111111111111", "positions_angstrom": [[4.436, 7.759, 11.568], [4.351, 6.326, 9.04], [2.448, 8.462, 8.191], [2.838, 4.144, 6.351], [7.627, 9.33, 5.493], [5.653, 1.527, 7.94], [5.204, 0.724, 9.29], [7.677, 0.293, 6.187], [6.146, 0.677, 6.621], [1.136, 5.981, 14.778], [9.387, 9.29, 14.164], [3.859, 6.563, 10.554], [3.558, 7.558, 12.874], [7.079, 5.138, 6.293], [8.138, 9.968, 11.856], [1.261, 4.443, 6.601], [8.856, 5.325, 15.133], [0.442, 7.311, 6.541], [4.086, 3.016, 11.841], [1.574, 8.473, 6.807], [0.241, 3.421, 5.799], [9.214, 2.897, 6.116], [7.149, 4.188, 11.148], [8.537, 1.519, 5.457], [8.112, 7.9, 6.123], [5.745, 7.101, 8.881], [7.882, 7.853, 7.744], [10.353, 6.924, 7.992], [9.693, 4.287, 10.484], [0.236, 0.02, 11.728], [0.114, 7.533, 9.487], [9.406, 10.155, 10.872], [8.37, 5.164, 11.029], [0.691, 6.224, 10.307], [7.291, 6.694, 8.733], [4.309, 4.074, 7.029], [2.305, 8.667, 15.902], [7.974, 9.718, 13.521], [3.362, 9.729, 8.539], [4.557, 2.524, 7.342], [8.149, 4.062, 5.732], [8.451, 0.153, 7.605], [8.473, 1.536, 8.474], [9.647, 8.675, 10.176], [3.876, 10.456, 9.87], [7.405, 5.312, 7.885], [1.454, 8.456, 9.453], [3.285, 7.091, 8.105], [7.002, 2.208, 8.543], [9.685, 7.836, 5.689], [2.677, 2.49, 11.318], [6.97, 6.847, 12.898], [8.286, 6.425, 9.935], [10.149, 7.278, 16.471], [8.394, 6.195, 12.342], [0.552, 1.046, 13.056], [3.641, 9.222, 16.626], [8.996, 0.952, 9.915], [1.818, 3.681, 10.529], [4.376, 4.826, 8.464], [10.272, 5.744, 15.708], [6.004, 7.345, 11.662], [9.789, 1.893, 13.476], [0.668, 4.603, 9.844], [0.984, 4.418, 8.22], [2.888, 1.111, 10.407], [4.282, 9.3, 10.944], [9.368, 2.627, 7.714], [7.182, 0.496, 14.039], [7.318, 6.586, 5.559], [1.026, 5.926, 5.963], [5.529, 4.662, 6.104], [2.077, 9.462, 19.937], [4.612, 6.0, 22.226], [7.099, 0.754, 23.986], [4.612, 9.5, 22.228], [7.339, 2.531, 19.848], [7.141, 6.001, 22.029], [1.894, 5.996, 22.05], [3.292, 4.187, 20.007], [7.098, 4.252, 23.983], [4.299, 0.746, 24.046], [10.748, 4.497, 16.709], [9.538, 7.748, 24.049], [1.853, 4.247, 24.006], [7.099, 7.757, 23.979], [9.868, 2.493, 22.234], [8.488, 0.759, 20.03], [7.441, 9.497, 19.872], [10.006, 7.706, 18.691], [6.067, 7.713, 20.407], [0.775, 4.322, 20.351], [6.011, 2.479, 18.238], [7.14, 9.507, 22.025], [3.15, 5.998, 23.629], [0.846, 2.472, 18.496], [2.232, 6.011, 20.027], [10.04, 4.191, 18.701], [10.986, 0.745, 22.529], [2.21, 2.435, 19.941], [8.391, 9.498, 23.614], [0.732, 7.784, 20.395], [1.895, 9.498, 22.048], [3.32, 7.797, 20.292], [0.78, 9.48, 18.331], [3.15, 2.496, 23.629], [8.541, 4.2, 20.192], [10.983, 4.245, 22.532], [8.528, 7.733, 20.111], [8.391, 5.998, 23.616], [3.15, 9.498, 23.63], [9.868, 9.496, 22.232], [0.763, 0.692, 20.358], [5.978, 0.813, 20.303], [7.143, 2.496, 22.026], [4.629, 4.203, 18.414], [1.1, 6.263, 18.407], [5.989, 9.478, 18.461], [8.391, 2.495, 23.615], [4.298, 7.748, 24.045], [5.73, 4.25, 22.51], [4.819, 7.716, 18.848], [7.434, 5.919, 19.915], [1.896, 2.492, 22.047], [4.614, 2.499, 22.23], [9.987, 0.771, 18.624], [4.778, 0.78, 18.565], [10.21, 0.952, 16.618], [5.729, 7.751, 22.508], [5.731, 0.75, 22.509], [6.123, 6.038, 18.335], [1.854, 7.749, 24.006], [9.537, 4.245, 24.047], [8.908, 5.929, 18.406], [10.984, 7.748, 22.531], [8.794, 2.592, 18.285], [3.404, 9.26, 18.292], [1.261, 0.119, 14.183], [1.855, 0.749, 24.006], [9.541, 0.744, 24.048], [3.639, 6.077, 18.518], [9.868, 5.997, 22.237], [4.297, 4.249, 24.044], [5.984, 4.233, 20.256], [1.751, 2.074, 12.575], [10.711, 9.528, 15.88], [3.505, 2.424, 18.252], [6.208, 5.886, 13.918], [8.427, 2.537, 15.447], [1.056, 8.009, 12.928], [3.818, 4.539, 16.452], [4.57, 7.858, 16.627], [8.807, 9.414, 18.224], [3.306, 0.657, 20.006], [2.038, 2.332, 16.07], [7.177, 8.275, 13.682], [4.167, 0.241, 16.489], [6.557, 1.89, 11.733], [7.227, 7.066, 16.124], [2.516, 6.368, 16.605], [3.97, 5.001, 13.508]]}, "notes_on_the_results": {"known_limit": "Where our DFT code holds a lanthanide's 4f shell in the core, it uses pslibrary's PAW files with an added f projector. That projector was set by agreement with VASP, so a repeat in VASP isn't wholly independent. "}, "run_times": ["melt and quench of 2 cells with the learned potential PET-MAD, 64 runs (161 atoms): 2,252 to 5,806 s each on 4 vCPUs (AMD EPYC, Intel Xeon).", "r²SCAN relaxation in our DFT code, 127 runs (161 atoms): 147 to 1,047 s each on 16 vCPUs (AMD EPYC, Intel Xeon).", "HSE06 single point in our DFT code, 4 runs (161 atoms): 501 to 868 s each on 16 vCPUs (AMD EPYC, Intel Xeon)."]}